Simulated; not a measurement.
{"formula": "NaAlSe2", "space_group": "C2/c", "property": "refractive index and optical absorption", "method": {"name": "r²SCAN by independent particles, moved to HSE06's gap, without excitons, local fields, phonons or spin–orbit coupling", "program": "dft", "known_error": "In our tests on 54 crystals with direct gaps over 1.2 eV, it missed the refractive index measured below the gap by 3% on average, while Abbe numbers were about a quarter too high, and absorption near the edge was often only half the measured."}, "notes": ["The onsets share the error of HSE06's gap. In our tests on 150 semiconductors to which it gave 1 to 4 eV, HSE06 missed the measured gap by 0.3 eV on average, and was up to about 1 eV too narrow in ionic ones.", "The remaining notes are on the crystal's structure and ground state.", "The gap in r²SCAN is typically 20 to 30% too narrow, by our tests."], "caution": "The crystal's structure or ground state is in some doubt; see the notes after the results.", "structure": {"cell": {"a": 10.816, "b": 10.695, "c": 14.115, "beta": 101.3}, "sites": [["Na", "8f", 0.0627, 0.2143, 0.383], ["Na", "8f", 0.2245, 0.4359, 0.1267], ["Al", "8f", 0.096, 0.1832, 0.652], ["Al", "8f", 0.148, 0.4309, 0.8506], ["Se", "4e", 0, 0.4369, 0.25], ["Se", "4e", 0, 0.9548, 0.25], ["Se", "8f", 0.0557, 0.3034, 0.9558], ["Se", "8f", 0.207, 0.0673, 0.5495], ["Se", "8f", 0.2455, 0.193, 0.2483]], "relaxed_in": "r²SCAN", "starting_structure": "a measured one from the Crystallography Open Database"}, "values": {"refractive_index_at_long_wavelengths": 2.16, "electronic_permittivity": 4.68, "refractive_index_at_589_nm": 2.26, "refractive_index_at_589_nm_by_polarisation": {"nearly perpendicular to the ab plane": 2.24, "along b": 2.26, "at 3° from a": 2.27}, "birefringence_at_long_wavelengths": 0.013, "birefringence_at_589_nm": 0.021, "abbe_number": 17, "onset_of_direct_absorption_at_1_per_μm_eV": 3.62, "onset_above_band_gap_eV": 0.28, "onset_of_direct_absorption_at_10_per_μm_eV": 4.48, "direct_absorption_at_589_nm_per_μm": 0, "efficiency_of_an_ideal_solar_cell_0.5_μm_thick_by_direct_absorption_percent": 0.8}, "ground_state": {"method": "r²SCAN", "program": "dft", "energy_above_hull_meV_per_atom": 0, "magnetic_order": "none"}, "notes_on_the_results": {"notes": ["Every transition is moved up by 0.31 eV, which makes the least direct gap 3.35 eV, as in HSE06. That is also its band gap.", "The transition across r²SCAN's least direct gap, at Γ, is weak: its Kane energy 2|p|²/m is 0.01 eV, as a mean over polarisations. That is summed over the 2 transitions within about 0.03 eV of the lowest. The first transition at that point whose mean Kane energy is 1 eV or more lies 0.19 eV higher.", "Some polarisation reaches 1 per μm at 3.57 eV, and at 4.04 eV all of them do, a spread of 0.46 eV. The first polarisation lies along b and the last at 5° from c, 90° apart.", "Up to 10 eV, the mean ε₂, smoothed by 0.1 eV, has peaks of 9.5 at 5.7 eV and 9.5 at 7.0 eV.", "The remaining notes are on the crystal's structure and ground state.", "The crystal's relaxation moved far from the starting structure."]}, "run_times": {"this_property": ["HSE06 single point with band energies (32 atoms, 9 k-points, bands at 5 k-points): 28 s on 32 vCPUs (AMD EPYC).", "r²SCAN single point with independent-particle optics (32 atoms, 24 k-points, 12-point k-mesh for the optics, 321 bands, k·p interpolation between the k-points): 63 s on 16 vCPUs (AMD EPYC).", "r²SCAN single point with independent-particle optics (32 atoms, 24 k-points, 1 k-point for the optics, 64 empty bands): 30 s on 16 vCPUs (AMD EPYC).", "Together these used 40 vCPU-minutes."]}}